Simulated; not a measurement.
{"material": "Sb on InP(001)", "family": "semiconductors under one contact", "design": {"semiconductor": "InP", "face": "(001)", "contact": "Sb"}, "name": "Sb on InP(001)", "semiconductor": "InP", "semiconductor_face": "(001)", "contact": "Sb", "contact_structure": "arsenic type", "contact_space_group": "R-3m", "spin": "none, so any magnetic order is left out", "terminating_element": null, "segregated_element": null, "method": "Periodic cells of alternating semiconductor and contact, each with two interfaces and its own orientation of the contact, which takes the strain. The learned potential PET-MAD chose each cell's endings and arrangement. Our DFT code then relaxed all but the semiconductor's middle in r²SCAN (PAW, 480 eV). A barrier joins r²SCAN's Fermi level to the bulk's HSE06 band edges through the electrostatic potential in that middle, with spin–orbit coupling in the valence edge. It and the interface energy are means of the cell's two interfaces. The interface energy is against the bulk semiconductor and the strained contact, whose strain energy is the learned potential's, at the chemical potentials given, which are in the middle of any range that is left free, and against the pure element for any added atoms. That with no reservoir has each cell at the potentials that favour it least, of those that the two crystals allow. A relaxation has settled once its forces are under 0.12 eV/Å and the next step promises under 0.03 eV, or once they are under 0.35 eV/Å and two steps have gained under 0.03 eV.", "check_against_measurements": {"summary": "The calculated electron barriers were compared with 84 published values, for cleanly laid metals and a few silicides on 16 semiconductors, and their difference between two semiconductors under one contact was 0.42 eV off (root mean square), or 0.38 eV without two partly finished cases. Diamond, SiC, GaN and ZnO were then set aside, as their barriers had been 0.6 to 1.2 eV off in separate checks of changing the contact, and on the other eleven it was 0.30 eV off, against 0.58 eV for predicting none, with barriers that were 0.16 eV too low on average, and nearly 0.4 eV on ZnS, ZnTe and CdTe. The difference between two contacts on one III–V crystal was worse than predicting none, and so was that between two nitrides or other such compounds on Si or Ge. On Ge, counting a later comparison, six of the seven contacts that were calculated under 0.35 eV measure 0.49 to 0.60. The ordered alloys, InAs, GaSb, AlSb, AlP, BP, BAs, BeTe, CdSe, the polar faces of CdS, compound contacts on any of these but Si and Ge, hole barriers, interface energies and the effect of changing the face are unchecked.", "properties": {"electron barrier": {"bar": "missed, with an error in a change of 0.42 eV, against a bar of 0.40 and 1.50 for predicting no change, once two partly finished cases are counted", "least_change_taken_as_resolved": "0.45 eV"}}, "failed": {"a barrier's change between two contacts on one III–V crystal": "an error in a change of 0.22 eV, against a bar of 0.40 and 0.17 for predicting no change", "a barrier's change between two nitrides or other such compounds on Si or Ge": "an error in a change of 0.36 eV, against a bar of 0.40 and 0.26 for predicting no change"}}, "notes": ["with one cell, the barrier is that of the arrangement found, and another search could give a different one", "every interface is clean and at 0 K; the search lets the outer 3 to 4 Å of each crystal mix, which for a reactive metal can take up most or all of the contact, as that may be only 11 Å thick", "the search is short and can miss the lowest arrangement, and the barriers have no image lowering or band bending", "the k-mesh is shifted to leave out the zone's centre, so states at a band's very edge aren't sampled; a negative barrier means that the Fermi level lies in the band, and its size is rough", "VASP supplied the band edges' small steps from the k-mesh to the true extrema, and the spin–orbit shift"], "electron_barrier_eV": 0.49, "hole_barrier_eV": 0.85, "hse06_band_gap_eV": 1.34, "interface_energy_J_per_m2": 0.49, "interface_energy_with_no_reservoir_J_per_m2": 0.66, "values_are": "means over the cells", "cells_without_a_result": 0, "barrier_standard_error_eV": 0.21, "barrier_standard_error_is": "from the difference between a cell's two interfaces", "chemical_potentials_against_the_elements_eV": {"In": -0.38, "P": -0.38, "Sb": 0.0}, "cells": [{"contact_face": "(10-11)", "contact_strains_percent": [2.8, -3.8], "area_angstrom2": 69.7, "formula": "In36P32Sb36", "electron_barrier_eV": 0.49, "hole_barrier_eV": 0.85, "interface_energy_J_per_m2": 0.49, "rough_electron_barriers_at_the_semiconductors_upper_and_lower_faces_from_the_field_in_its_middle_eV": [0.7, 0.28], "k_mesh": [4, 4, 1], "largest_force_eV_per_angstrom": 0.045, "relaxation_settled": true, "thickest_mixed_layer_angstrom": 0.0, "contact_atoms": 36, "contact_atoms_over_3.6_angstrom_from_the_semiconductors": 28, "structure_from_the_learned_potential": {"lattice_angstrom": [[8.349, 0.0, 0.0], [0.0, 8.349, 0.0], [2.212, 3.157, 41.954]], "species": ["Sb", "Sb", "Sb", "Sb", "Sb", "Sb", "Sb", "Sb", "In", "In", "In", "In", "P", "P", "P", "P", "In", "In", "In", "In", "P", "P", "P", "P", "In", "In", "In", "In", "P", "P", "P", "P", "In", "In", "In", "In", "P", "P", "P", "P", "In", "In", "In", "In", "P", "P", "P", "P", "In", "In", "In", "In", "P", "P", "P", "P", "In", "In", "In", "In", "P", "P", "P", "P", "In", "In", "In", "In", "P", "P", "P", "P", "In", "In", "In", "In", "Sb", "Sb", "Sb", "Sb", "Sb", "Sb", "Sb", "Sb", "Sb", "Sb", "Sb", "Sb", "Sb", "Sb", "Sb", "Sb", "Sb", "Sb", "Sb", "Sb", "Sb", "Sb", "Sb", "Sb", "Sb", "Sb", "Sb", "Sb"], "cartesian_positions_angstrom": [[7.539, 7.331, -14.012], [7.546, 3.158, -14.008], [3.371, 0.952, -14.002], [3.381, 5.123, -13.988], [4.318, 7.095, -12.19], [4.318, 2.912, -12.194], [0.151, 5.383, -12.203], [0.153, 1.205, -12.201], [2.189, 2.296, -10.38], [2.192, 6.47, -10.379], [6.398, 6.052, -10.381], [6.403, 1.878, -10.38], [6.261, 3.996, -8.872], [2.084, 0.176, -8.87], [2.085, 4.35, -8.871], [6.26, 8.17, -8.872], [4.171, 4.135, -7.383], [4.17, 8.31, -7.382], [-0.004, 4.211, -7.38], [-0.004, 8.385, -7.379], [4.175, 6.227, -5.915], [4.175, 2.052, -5.915], [0.001, 6.292, -5.913], [0.001, 2.118, -5.913], [6.262, 2.087, -4.428], [6.262, 6.262, -4.428], [2.087, 2.087, -4.428], [2.087, 6.262, -4.428], [6.262, 4.174, -2.952], [6.262, 0.0, -2.952], [2.087, 4.174, -2.952], [2.087, 0.0, -2.952], [0.0, 8.349, -1.476], [0.0, 4.174, -1.476], [4.174, 8.349, -1.476], [4.174, 4.174, -1.476], [0.0, 2.087, 0.0], [0.0, 6.262, 0.0], [4.174, 2.087, 0.0], [4.174, 6.262, 0.0], [2.087, 6.262, 1.476], [2.087, 2.087, 1.476], [6.262, 6.262, 1.476], [6.262, 2.087, 1.476], [2.087, 0.0, 2.952], [2.087, 4.174, 2.952], [6.262, 0.0, 2.952], [6.262, 4.174, 2.952], [4.174, 4.174, 4.428], [4.174, 8.349, 4.428], [0.0, 4.174, 4.428], [0.0, 0.0, 4.428], [4.162, 6.265, 5.901], [4.162, 2.083, 5.901], [0.014, 6.265, 5.905], [0.013, 2.082, 5.905], [6.259, 2.063, 7.355], [6.259, 6.29, 7.356], [2.089, 2.093, 7.409], [2.089, 6.259, 7.409], [6.262, 4.175, 8.768], [6.261, 8.35, 8.865], [2.098, 8.35, 8.89], [2.089, 4.175, 8.898], [4.248, 4.176, 10.306], [4.184, 0.0, 10.386], [8.275, 4.176, 10.307], [8.35, 0.002, 10.362], [4.185, 2.113, 11.83], [4.185, 6.236, 11.831], [8.261, 6.254, 11.81], [8.264, 2.098, 11.813], [2.019, 5.607, 13.106], [2.021, 2.759, 13.106], [6.209, 2.127, 13.403], [6.21, 6.239, 13.403], [6.857, 0.009, 15.234], [6.915, 4.183, 15.258], [2.663, 1.479, 15.54], [2.65, 6.908, 15.527], [4.74, 4.178, 17.123], [4.869, 8.344, 17.263], [0.463, 6.329, 17.242], [0.461, 2.045, 17.24], [1.663, 4.187, 18.831], [5.876, 6.174, 18.926], [1.561, 0.015, 19.007], [5.872, 2.18, 18.919], [7.847, 4.166, 20.786], [3.661, 6.251, 20.808], [7.762, 8.34, 20.88], [3.662, 2.126, 20.807], [0.579, 6.25, 22.518], [4.738, 0.021, 22.498], [0.579, 2.071, 22.522], [4.77, 4.196, 22.521], [6.741, 6.305, 24.419], [2.545, 8.302, 24.4], [6.742, 2.133, 24.422], [2.574, 4.128, 24.416], [7.845, 0.093, 26.14], [3.654, 1.994, 26.126], [7.843, 4.269, 26.136], [3.661, 6.178, 26.13]]}, "structure_relaxed_in_r2scan": {"lattice_angstrom": [[8.349, 0.0, 0.0], [0.0, 8.349, 0.0], [2.111, 3.481, 42.02]], "species": ["Sb", "Sb", "Sb", "Sb", "Sb", "Sb", "Sb", "Sb", "In", "In", "In", "In", "P", "P", "P", "P", "In", "In", "In", "In", "P", "P", "P", "P", "In", "In", "In", "In", "P", "P", "P", "P", "In", "In", "In", "In", "P", "P", "P", "P", "In", "In", "In", "In", "P", "P", "P", "P", "In", "In", "In", "In", "P", "P", "P", "P", "In", "In", "In", "In", "P", "P", "P", "P", "In", "In", "In", "In", "P", "P", "P", "P", "In", "In", "In", "In", "Sb", "Sb", "Sb", "Sb", "Sb", "Sb", "Sb", "Sb", "Sb", "Sb", "Sb", "Sb", "Sb", "Sb", "Sb", "Sb", "Sb", "Sb", "Sb", "Sb", "Sb", "Sb", "Sb", "Sb", "Sb", "Sb", "Sb", "Sb"], "cartesian_positions_angstrom": [[7.576, 6.992, -14.127], [7.597, 2.844, -14.138], [3.508, 0.678, -13.969], [3.516, 4.851, -13.96], [4.298, 6.898, -12.154], [4.274, 2.716, -12.147], [0.149, 5.17, -12.13], [0.14, 0.989, -12.173], [2.0, 2.381, -10.418], [2.014, 6.57, -10.43], [6.55, 6.217, -10.362], [6.546, 2.039, -10.387], [6.252, 4.124, -8.883], [2.091, 0.242, -8.878], [2.088, 4.42, -8.884], [6.254, 8.31, -8.881], [4.156, 4.164, -7.396], [4.161, 8.342, -7.392], [0.006, 4.243, -7.392], [0.007, 8.418, -7.389], [4.175, 6.257, -5.916], [4.175, 2.084, -5.913], [-0.002, 6.322, -5.913], [-0.001, 2.148, -5.912], [6.262, 2.087, -4.428], [6.262, 6.262, -4.428], [2.087, 2.087, -4.428], [2.087, 6.262, -4.428], [6.262, 4.174, -2.952], [6.262, 0.0, -2.952], [2.087, 4.174, -2.952], [2.087, 0.0, -2.952], [0.0, 8.349, -1.476], [0.0, 4.174, -1.476], [4.174, 8.349, -1.476], [4.174, 4.174, -1.476], [0.0, 2.087, 0.0], [0.0, 6.262, 0.0], [4.174, 2.087, 0.0], [4.174, 6.262, 0.0], [2.087, 6.262, 1.476], [2.087, 2.087, 1.476], [6.262, 6.262, 1.476], [6.262, 2.087, 1.476], [2.087, 0.0, 2.952], [2.087, 4.174, 2.952], [6.262, 0.0, 2.952], [6.262, 4.174, 2.952], [4.174, 4.174, 4.428], [4.174, 8.349, 4.428], [0.0, 4.174, 4.428], [0.0, 0.0, 4.428], [4.165, 6.264, 5.902], [4.166, 2.085, 5.903], [0.02, 6.265, 5.904], [0.02, 2.084, 5.904], [6.268, 2.06, 7.359], [6.266, 6.294, 7.357], [2.096, 2.099, 7.419], [2.095, 6.251, 7.419], [6.281, 4.178, 8.768], [6.268, 8.35, 8.87], [2.107, 8.349, 8.891], [2.102, 4.175, 8.921], [4.28, 4.174, 10.319], [4.192, 0.0, 10.387], [8.283, 4.18, 10.327], [8.362, 0.002, 10.36], [4.208, 2.109, 11.841], [4.218, 6.239, 11.841], [8.296, 6.266, 11.83], [8.276, 2.092, 11.823], [2.058, 5.58, 13.11], [2.037, 2.739, 13.114], [6.235, 2.093, 13.418], [6.248, 6.231, 13.41], [6.874, -0.015, 15.285], [6.894, 4.162, 15.281], [2.68, 1.483, 15.553], [2.681, 6.87, 15.559], [4.724, 4.169, 17.128], [4.851, 8.331, 17.289], [0.477, 6.28, 17.244], [0.464, 2.03, 17.237], [1.662, 4.15, 18.859], [5.872, 6.164, 18.95], [1.524, -0.013, 19.008], [5.868, 2.17, 18.947], [7.819, 4.15, 20.766], [3.662, 6.223, 20.818], [7.731, 8.339, 20.889], [3.654, 2.102, 20.799], [0.535, 6.246, 22.546], [4.739, 0.004, 22.515], [0.53, 2.09, 22.561], [4.771, 4.166, 22.557], [6.706, 6.291, 24.431], [2.488, 8.286, 24.348], [6.718, 2.138, 24.461], [2.524, 4.114, 24.384], [7.88, 0.104, 26.204], [3.564, 2.011, 26.101], [7.884, 4.302, 26.218], [3.573, 6.212, 26.094]]}}], "notes_on_the_results": {"notes": ["the search could add or remove atoms at the chemical potentials given, as if from a reservoir, and the interface energy includes what that gained; had the two crystals been their only source, with pure elements left over, the same cells would give 0.66 J/m², or less if those elements reacted in turn"]}, "run_times": ["structure search with the learned potential PET-MAD (104 atoms): 295 s on 16 vCPUs (Intel Xeon).", "r²SCAN relaxation in our DFT code (104 atoms): 216 s on 16 vCPUs (AMD EPYC).", "r²SCAN single point in our DFT code (104 atoms): 474 s on 16 vCPUs (AMD EPYC)."]}